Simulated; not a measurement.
{"formula": "LaCe2O4I", "space_group": "P4/mmm", "property": "relaxed structure and formation energy", "method": {"name": "r²SCAN+U (U = 1 eV on Ce)", "program": "dft", "known_error": "On oxides and halides of Ce and uranium in our tests, it missed measured formation enthalpies by 0.04 eV per atom on average."}, "notes": ["A learned potential took the relaxation's first steps, and DFT finished it. No distortion of lower symmetry was looked for, except any that an order of spins or orbitals brings, so the crystal may be unstable against one.", "The values with spin–orbit coupling rest on a further run, with no atom moved and the spins started along c. All the others leave it out.", "The hull is built from a list of measured and predicted phases of these elements, in the same method. Most of those were relaxed by a learned potential and then loosely by DFT, which in a few left the potential's cell as it was.", "The energies of the metals with a U, and of O₂, F₂ and Cl₂, each have a shift that is fitted to measured formation enthalpies.", "Our list of phases has no other structure of this formula, so none was compared.", "The electrons with a U may settle in several states, and this is the lowest that a search found in this cell. The moment on Ce is the spin alone, without the orbital moment, which opposes the spin and is usually larger.", "The formation energy isn't corrected for spin–orbit coupling.", "In our tests on UO₂, CeO₂ and CeF₃, the gap in r²SCAN+U was about 1 to 3 eV too narrow (against the measured gaps in Chen and Kaltsoyannis, J. Phys. Chem. C 126, 11426, 2022; Lukens et al., Chemical Science, 2023; and Itoh et al., Journal of Luminescence, 2009).", "r²SCAN+U can choose the wrong magnetic order, or give one to a crystal that really has none."], "caution": "Some of these results are doubtful; see the notes after them.", "structure": {"cell": {"a": 4.121, "c": 9.766}, "sites": [["La", "1a", 0, 0, 0], ["Ce", "2h", 0.5, 0.5, 0.2526], ["O", "4i", 0, 0.5, 0.1516], ["I", "1b", 0, 0, 0.5]], "relaxed_in": "r²SCAN+U (U = 1 eV on Ce)", "before_relaxation": {"source": "a calculated one from the Alexandria database", "space_group": "P4/mmm", "cell": {"a": 4.1, "c": 9.518}, "sites": [["La", "1a", 0, 0, 0], ["Ce", "2h", 0.5, 0.5, 0.2604], ["O", "4i", 0, 0.5, 0.1576], ["I", "1b", 0, 0, 0.5]]}}, "values": {"formation_energy_eV_per_atom": -3.516, "energy_above_hull_meV_per_atom": 27, "band_gap_eV": 0.58, "gap_is_direct": true, "least_direct_gap_eV": 0.58, "density_g_per_cm3": 6.11, "volume_Å3_per_atom": 20.74, "magnetic_order": "ferromagnetic", "kind_of_order_is_decided_in_this_method": false, "net_moment_μB_per_formula_unit": 2.0, "band_gap_with_spin_orbit_eV": 0.53, "dimensions_of_bonding": 3, "is_polar": false, "nearest_neighbours_Å": {"Ce–O": 2.28, "La–O": 2.54, "Ce–I": 3.79}, "neighbours": {"La": "8 O at 2.54 Å [LaO₈ cube]", "Ce": "4 O at 2.28 Å and 4 I at 3.79 Å [CeO₄I₄ square antiprism]", "O": "2 Ce at 2.28 Å (129° apart) and 2 La at 2.54 Å", "I": "8 Ce at 3.79 Å"}, "shortest_distances_of_other_pairs_Å": {"La–Ce": 3.82}, "lowest_mixture_of_other_formulas": [{"formula": "Ce2O3", "space_group": "Ia-3", "share_of_atoms": 0.625, "formation_energy_eV_per_atom": -3.795, "structure_is_from": "the Materials Project"}, {"formula": "LaOI", "space_group": "P4/nmm", "share_of_atoms": 0.375, "formation_energy_eV_per_atom": -3.124, "structure_is_from": "the Materials Project"}], "energy_above_that_mixture_meV_per_atom": 27}, "notes_on_the_results": {"notes": ["The lowest orders that were compared lie within 1 meV per magnetic atom of each other, so in this method the crystal would order only below about 10 K, if at all, unless other pairs of spins couple more strongly.", "Through its 8 O, La shares edges with 4 La and 8 Ce. Through its 4 O and 4 I, Ce shares faces with 5 Ce, edges with 4 La and 4 Ce, and corners with 8 Ce.", "The formation energy is relative to double hcp La, Ce's fitted energy, O₂'s fitted energy and solid I₂.", "The magnetic order is undecided, since the lowest states are too close to rank with confidence.", "Occupations of the f shells' natural orbitals, out of 1 for each spin, with U = 1 eV on Ce: Ce, majority 0.98, 0.04 × 2, 0.03, 0.01 × 3 and minority 0.03 × 3, 0.01 × 4.", "The band gap is direct, at M. Both edges of the gap belong to the majority spin."]}, "run_times": {"relaxation_and_ground_state": ["The learned potential PET-MAD, first guess at the structure, which DFT may not use (8 atoms): 17 s on 4 vCPUs (AMD EPYC).", "r²SCAN+U single point, 22 runs: from 16 s (8 atoms, 72 k-points, light settings) to 2.2 min (16 atoms, 128 k-points, spin-polarised) on 4 vCPUs (Intel Xeon), summing to 24 min.", "r²SCAN+U search for the lowest filling of the orbitals, 2 runs (8 atoms, 16 k-points, spin-polarised, light settings): 15 to 19 s each on 4 vCPUs (Intel Xeon).", "r²SCAN+U relaxation (8 atoms, 147 k-points, spin-polarised, 8 steps): 5.1 min on 4 vCPUs (Intel Xeon).", "r²SCAN+U single point with band energies (8 atoms, 256 k-points, bands at 91 k-points, spin-polarised): 37 s on 16 vCPUs (Intel Xeon).", "r²SCAN+U single point with band energies, 2 runs (8 atoms, spin-polarised): 72 s (72 k-points, bands at 12 k-points) and 95 s (256 k-points, bands at 11 k-points) on 4 vCPUs (Intel Xeon).", "r²SCAN+U+SOC single point with band energies (8 atoms, 72 k-points, bands at 12 k-points): 4.9 min on 4 vCPUs (Intel Xeon).", "Together these used 2.7 vCPU-hours."]}}